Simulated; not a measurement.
{"formula": "La2NiN3", "space_group": "Immm", "property": "band gap", "method": {"name": "HSE06, without phonons or spin–orbit coupling", "program": "dft", "known_error": "In our tests HSE06 and r²SCAN disagreed on which magnets are half-metals, as on Co₂MnSi and Co₂FeSi, and we have no test of one spin's gap against measurement."}, "notes": ["HSE06 exaggerates a metal's splitting of the spins, and can make a half-metal of one that really has no such gap, or no moments.", "The calculation keeps the crystal's symmetry, so it could miss a gap that needs orbitals or charges to order, or atoms to pair.", "The remaining notes are on the crystal's structure and ground state.", "r²SCAN can give a metal moments that are too large, or that the real one lacks, and can choose the wrong order."], "values": {"band_gap_eV": 0.0, "gap_of_one_spin_eV": 1.2, "sizes_of_the_largest_moments_within_atomic_spheres_μB": {"N": 0.5}}, "structure": {"cell": {"a": 3.722, "b": 3.737, "c": 12.699}, "sites": [["La", "4i", 0, 0, 0.3523], ["Ni", "2a", 0, 0, 0], ["N", "2d", 0.5, 0, 0.5], ["N", "4i", 0, 0, 0.1591]], "relaxed_in": "r²SCAN", "starting_structure": "a calculated one, made by putting other elements into a structure from the Materials Project or the Crystallography Open Database and relaxing it with the learned potential PET-OMat"}, "ground_state": {"method": "r²SCAN", "program": "dft", "energy_above_hull_meV_per_atom": 23, "band_gap_eV": 0.0, "magnetic_order": "ferromagnetic"}, "notes_on_the_results": {"notes": ["It is a half-metal in HSE06: the majority spin has a gap of 1.20 eV, with the Fermi level about 0.2 eV above the gap's lower edge.", "In r²SCAN it isn't a half-metal."]}, "run_times": {"this_property": ["HSE06 single point with band energies, 2 runs (6 atoms, 147 k-points, bands at 12 k-points, spin-polarised): 5.2 to 5.3 min each on 16 vCPUs (AMD EPYC).", "PBEsol+U single point, 2 runs (6 atoms, 32 k-points, spin-polarised): 5 to 7 s each on 4 vCPUs (AMD EPYC).", "PBEsol+U search for the lowest filling of the orbitals (6 atoms, 32 k-points, spin-polarised, light settings): 6 s on 4 vCPUs (AMD EPYC).", "Together these used 2.8 vCPU-hours."]}}